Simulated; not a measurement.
{"material": "amorphous SiO₂/largely crystalline HfO₂ with an oxide layer of Sc, at 3.6×10¹⁴ cations/cm²", "family": "thinner and thicker dipole layers between amorphous silica and largely crystalline hafnia", "design": {"dopant": "Sc", "codopant": null, "share": 50, "cations": 4}, "added_cations_1e14_per_cm2": {"Sc": 3.63}, "method": "Learned potentials made this structure. NEP89 quenched the two films, and PET-MAD relaxed them, and then, with every mass set to 25 u, melted the middle of the stack at 5000 K, held it at 3200 K for 4.5 ps, cooled it to 1400 K in 9 ps and then to 100 K, and relaxed it. r²SCAN at 500 eV (PAW, Γ point, dipole correction) then relaxed it for up to 12 steps, towards 0.12 eV/Å. Atoms tagged 0 stayed where the potentials put them, and those tagged 2 moved as one body. The undoped stacks' and crystalline oxides' values were calculated beforehand in the DFT code, with the same PAW files. A threshold shift is the vacuum step of a blank, which is the same stack with a layer of HfO₂, less this stack's. The blank's layer has as many cations as this one. What HSE06 adds to the blank is taken from a blank with eight. No cell was tested for whether bonds still join the silica to the hafnia.", "check_against_measurements": "At this dose the method failed its check. With La, Al and Y, mean shifts from the blank were 0.165 V off, where predicting no shift gives 0.166, though the three came out in the measured order. From the stack with no layer, which wasn't the check's zero, they were 0.05 V off. The measured values were interpolated or scaled from other doses, and the other elements and quantities are unchecked at this one. Measured with Sc alone, in other stacks: −0.05 V for a whole film of its oxide, with fixed charge taken out (Adachi et al., ECS Transactions 11(4), 157, 2007).", "limits": "There is no silicon channel, gate metal or fixed charge, and the layer was put at the interface by hand. The potentials have no explicit long-range electrostatics. PET-MAD's energies favour large dipoles more than r²SCAN's do, so it probably exaggerates differences between layers. The slab's free faces can set its gap. The melt's height is fixed by an assumed volume for each oxide, which the added thickness mostly repeats.", "note": "This is one small glass. Its step scatters from glass to glass by 0.6 to 1.2 V, depending on the layer, so only the mean of many is a prediction. A state's shares are as the DFT code divides it among the atoms, and another division would give other shares.", "zero_of_the_shifts": "The blank only adds HfO₂ to HfO₂, which should shift nothing, yet its vacuum step lies 0.21 ± 0.05 V from that of the stack with no layer, for an unknown cause. So the zero of these shifts is unsure by about that much, and those from the blank were mostly more negative than the measured ones. This layer's mean shift is negative from the blank and positive from the stack with no layer, so the calculation doesn't show which way it moves a threshold.", "threshold_shift_of_all_cells_V": {"mean": -0.007, "standard_error": 0.067, "cells": 128, "mean_from_the_stack_with_no_layer": 0.206}, "r2SCAN": {"vacuum_step_hafnia_less_silica_eV": -1.107, "slab_gap_eV": 4.34, "highest_filled_state_shares": {"Si": 0.0, "O": 0.95, "Hf": 0.05, "Sc": 0.0}, "lowest_empty_state_shares": {"Si": 0.04, "O": 0.25, "Hf": 0.08, "Sc": 0.64}, "threshold_shift_V": -0.045, "largest_force_left_eV_per_angstrom": 0.062, "dopants": {"Sc": {"effective_coordination_number": 4.63, "oxygen_bond_angstrom": 2.063, "share_of_its_oxygens_on_Si": 0.6, "share_of_its_oxygens_on_Hf": 0.47}}, "Si_O_Si_bridges": 42, "oxygens_on_one_Si": 13, "O_O_bonds": 0}, "structure_from_the_learned_potentials": {"cell_angstrom": [10.5, 10.5, 28.0], "elements": "Si O O O O Si O Si O O O O O O O O Si O O O O Si Si O Si Si Si Si O O O O O O O O O Si O O O Si Si O O O Si O Si Si Si Si O O Si O O O O O O O Si Si O O Si Si O Si O O Hf O O O Hf O O Hf O Hf Hf Hf O O O Hf Hf Hf O O O O O O O O O O O Hf O Hf Hf O O O Hf Hf O Hf O Hf O O O O O Hf Hf O O O O O Hf O O O O Hf Hf O Hf O O O O O O O Hf Hf O O O O Sc O Sc O Sc Sc", "tags": "1111100110011010000000000111011101111111110010011001101101101011000000012121111111212112121212121221222211211111112122222122211122122111222212221111111111", "positions_angstrom": [[1.118, 0.404, 11.767], [6.335, 3.777, 11.771], [8.208, 10.462, 12.578], [1.349, 4.424, 17.041], [4.2, 0.029, 10.69], [8.188, 0.898, 7.018], [1.486, 5.811, 5.369], [4.08, 0.342, 12.296], [1.287, 5.583, 12.652], [5.612, 6.841, 7.366], [10.018, 4.666, 8.628], [8.718, 3.398, 10.667], [3.316, 4.794, 14.301], [2.063, 1.444, 7.989], [8.816, 8.98, 10.589], [3.98, 1.221, 6.04], [5.26, 0.381, 6.611], [0.76, 6.857, 7.684], [5.217, 0.581, 8.212], [10.128, 4.132, 6.122], [8.543, 2.496, 7.345], [6.962, 6.324, 8.164], [1.515, 7.2, 6.278], [6.756, 0.891, 6.206], [4.861, 9.972, 9.32], [1.847, 4.992, 11.223], [10.205, 2.701, 10.656], [8.055, 0.606, 14.061], [9.312, 0.175, 6.044], [2.49, 0.65, 12.56], [8.099, 5.644, 11.924], [3.438, 4.87, 11.409], [3.102, 7.544, 6.492], [0.024, 1.615, 11.843], [4.909, 1.721, 12.612], [0.298, 9.615, 12.26], [6.28, 9.392, 9.906], [0.521, 0.719, 15.208], [1.553, 0.041, 10.243], [10.352, 1.782, 9.311], [6.862, 5.349, 9.589], [6.038, 2.759, 13.061], [1.259, 4.335, 6.082], [4.125, 8.691, 8.627], [1.526, 5.93, 9.932], [7.865, 5.227, 7.299], [2.407, 1.551, 6.359], [9.136, 8.13, 13.296], [2.218, 5.996, 13.916], [0.943, 5.465, 8.505], [9.067, 4.085, 7.377], [7.767, 9.152, 9.348], [7.271, 2.042, 13.816], [0.387, 9.993, 7.908], [9.222, 9.28, 12.136], [9.556, 0.968, 14.584], [1.448, 0.438, 5.663], [0.67, 0.73, 16.894], [5.48, 3.928, 14.114], [7.754, 7.709, 8.597], [0.976, 3.68, 10.851], [8.077, 10.421, 8.363], [7.56, 4.562, 10.893], [4.56, 4.345, 15.533], [0.643, 8.482, 5.726], [5.111, 9.277, 6.287], [0.287, 9.986, 6.285], [4.492, 8.036, 7.17], [2.027, 2.975, 5.625], [0.948, 0.635, 8.909], [1.867, 4.512, 7.585], [3.338, 7.096, 13.464], [8.352, 9.732, 21.093], [8.962, 8.482, 16.807], [4.471, 9.725, 22.579], [3.959, 3.119, 16.376], [9.913, 0.913, 18.559], [3.505, 8.184, 16.738], [8.563, 1.076, 17.075], [2.083, 6.286, 17.199], [8.673, 4.366, 17.144], [4.831, 7.933, 18.38], [0.517, 0.97, 22.19], [2.094, 9.639, 17.396], [7.237, 0.983, 20.809], [8.541, 6.439, 18.791], [7.317, 10.071, 15.043], [5.769, 0.978, 22.203], [7.463, 6.17, 17.083], [3.109, 6.216, 21.098], [3.358, 9.576, 18.983], [1.662, 9.718, 22.617], [5.828, 9.705, 18.566], [4.471, 6.219, 22.58], [3.324, 6.235, 18.893], [1.664, 6.215, 22.617], [1.484, 2.003, 15.043], [6.916, 6.231, 22.631], [1.666, 2.716, 22.616], [0.651, 9.72, 18.86], [4.521, 4.475, 20.615], [0.519, 7.968, 22.194], [4.517, 0.973, 20.618], [0.518, 4.468, 22.193], [2.076, 2.488, 16.955], [3.263, 0.758, 17.076], [4.474, 2.727, 22.572], [5.912, 2.878, 18.764], [7.362, 2.726, 17.394], [9.966, 8.023, 18.549], [0.587, 6.191, 18.679], [4.726, 1.035, 18.456], [4.004, 5.567, 16.553], [10.176, 4.37, 18.495], [9.764, 0.982, 20.606], [3.356, 2.777, 18.887], [9.769, 7.977, 20.61], [4.522, 7.968, 20.62], [9.722, 9.732, 22.564], [5.768, 4.478, 22.205], [8.354, 6.231, 21.098], [5.9, 6.132, 18.58], [7.239, 7.98, 20.813], [6.917, 2.729, 22.625], [6.914, 9.729, 22.622], [8.55, 9.728, 18.959], [4.678, 4.493, 18.408], [6.106, 1.114, 16.969], [1.99, 0.968, 20.802], [9.723, 6.226, 22.571], [8.628, 2.688, 19.025], [8.352, 2.732, 21.094], [3.107, 9.719, 21.1], [0.642, 2.584, 18.554], [7.318, 9.837, 17.098], [6.131, 4.423, 16.535], [9.766, 4.48, 20.609], [1.995, 7.966, 20.808], [7.239, 4.485, 20.814], [1.991, 4.467, 20.803], [0.958, 9.66, 15.044], [9.725, 2.728, 22.566], [5.77, 7.975, 22.207], [3.107, 2.72, 21.095], [1.298, 6.489, 15.13], [8.582, 6.405, 15.353], [6.274, 7.928, 16.748], [5.881, 6.863, 13.745], [4.649, 8.228, 14.558], [4.571, 9.7, 13.322], [10.203, 7.953, 15.247], [0.906, 7.961, 17.04], [4.687, 5.46, 12.769], [7.85, 6.642, 13.561]]}, "structure_after_r2SCAN": {"cell_angstrom": [10.5, 10.5, 28.0], "elements": "Si O O O O Si O Si O O O O O O O O Si O O O O Si Si O Si Si Si Si O O O O O O O O O Si O O O Si Si O O O Si O Si Si Si Si O O Si O O O O O O O Si Si O O Si Si O Si O O Hf O O O Hf O O Hf O Hf Hf Hf O O O Hf Hf Hf O O O O O O O O O O O Hf O Hf Hf O O O Hf Hf O Hf O Hf O O O O O Hf Hf O O O O O Hf O O O O Hf Hf O Hf O O O O O O O Hf Hf O O O O Sc O Sc O Sc Sc", "tags": "1111100110011010000000000111011101111111110010011001101101101011000000012121111111212112121212121221222211211111112122222122211122122111222212221111111111", "positions_angstrom": [[1.045, 0.423, 11.758], [6.207, 3.878, 11.697], [8.07, 10.627, 12.406], [0.953, 4.648, 16.84], [4.148, 0.007, 10.665], [8.188, 0.898, 7.018], [1.486, 5.811, 5.369], [3.998, 0.354, 12.262], [1.107, 5.685, 12.533], [5.612, 6.841, 7.366], [10.018, 4.666, 8.628], [8.613, 3.375, 10.609], [3.043, 4.91, 14.18], [2.063, 1.444, 7.989], [8.817, 9.023, 10.534], [3.98, 1.221, 6.04], [5.26, 0.381, 6.611], [0.76, 6.857, 7.684], [5.217, 0.581, 8.212], [10.128, 4.132, 6.122], [8.543, 2.496, 7.345], [6.962, 6.324, 8.164], [1.515, 7.2, 6.278], [6.756, 0.891, 6.206], [4.861, 9.972, 9.32], [1.727, 4.999, 11.188], [10.114, 2.7, 10.61], [7.85, 0.774, 13.887], [9.312, 0.175, 6.044], [2.416, 0.673, 12.542], [8.083, 5.648, 11.873], [3.305, 4.814, 11.367], [3.102, 7.544, 6.492], [-0.048, 1.632, 11.802], [4.803, 1.757, 12.498], [0.18, 9.676, 12.29], [6.271, 9.387, 9.909], [0.301, 0.963, 15.051], [1.495, 0.018, 10.253], [10.328, 1.776, 9.278], [6.81, 5.378, 9.565], [5.836, 2.873, 12.959], [1.259, 4.335, 6.082], [4.125, 8.691, 8.627], [1.503, 5.964, 9.911], [7.865, 5.227, 7.299], [2.407, 1.551, 6.359], [8.889, 8.288, 13.222], [2.004, 6.161, 13.786], [0.943, 5.465, 8.505], [9.067, 4.085, 7.377], [7.75, 9.156, 9.322], [7.113, 2.233, 13.704], [0.387, 9.993, 7.908], [9.097, 9.416, 12.07], [9.341, 1.114, 14.42], [1.448, 0.438, 5.663], [0.325, 1.024, 16.729], [5.163, 3.983, 13.985], [7.754, 7.709, 8.597], [0.857, 3.703, 10.812], [8.077, 10.421, 8.363], [7.492, 4.578, 10.858], [4.241, 4.533, 15.391], [0.643, 8.482, 5.726], [5.111, 9.277, 6.287], [0.287, 9.986, 6.285], [4.492, 8.036, 7.17], [2.027, 2.975, 5.625], [0.948, 0.635, 8.909], [1.867, 4.512, 7.585], [3.186, 7.191, 13.348], [7.921, 9.951, 20.877], [8.65, 8.791, 16.594], [4.04, 9.944, 22.364], [3.638, 3.379, 16.343], [9.522, 1.142, 18.354], [3.152, 8.393, 16.541], [8.199, 1.311, 16.847], [1.714, 6.49, 17.019], [8.284, 4.58, 16.945], [4.435, 8.156, 18.185], [0.086, 1.189, 21.974], [1.716, 9.864, 17.161], [6.806, 1.202, 20.594], [8.139, 6.677, 18.562], [7.049, 10.269, 14.834], [5.338, 1.197, 21.988], [7.081, 6.356, 16.875], [2.678, 6.435, 20.883], [2.964, 9.768, 18.773], [1.231, 9.937, 22.402], [5.444, 9.908, 18.318], [4.04, 6.438, 22.365], [2.935, 6.444, 18.697], [1.233, 6.434, 22.402], [1.235, 2.256, 14.88], [6.486, 6.45, 22.416], [1.235, 2.936, 22.401], [0.257, 9.953, 18.631], [4.09, 4.694, 20.4], [0.088, 8.188, 21.979], [4.086, 1.192, 20.402], [0.087, 4.687, 21.978], [1.711, 2.738, 16.844], [2.897, 0.989, 16.898], [4.043, 2.946, 22.357], [5.523, 3.094, 18.551], [6.982, 2.938, 17.182], [9.585, 8.254, 18.348], [0.192, 6.408, 18.497], [4.356, 1.252, 18.245], [3.671, 5.814, 16.354], [9.781, 4.602, 18.302], [9.333, 1.201, 20.39], [2.941, 2.993, 18.709], [9.338, 8.196, 20.395], [4.09, 8.187, 20.405], [9.29, 9.951, 22.348], [5.337, 4.697, 21.99], [7.924, 6.45, 20.883], [5.515, 6.355, 18.358], [6.808, 8.199, 20.598], [6.486, 2.948, 22.41], [6.483, 9.948, 22.407], [8.143, 9.963, 18.746], [4.286, 4.705, 18.224], [5.735, 1.327, 16.754], [1.56, 1.187, 20.586], [9.292, 6.445, 22.356], [8.22, 2.902, 18.811], [7.922, 2.951, 20.879], [2.676, 9.938, 20.885], [0.246, 2.827, 18.404], [6.967, 10.067, 16.875], [5.793, 4.649, 16.308], [9.335, 4.699, 20.394], [1.564, 8.186, 20.593], [6.808, 4.704, 20.599], [1.56, 4.686, 20.588], [0.795, 9.906, 14.992], [9.294, 2.947, 22.35], [5.339, 8.194, 21.992], [2.676, 2.939, 20.88], [1.053, 6.718, 14.944], [8.356, 6.636, 15.256], [5.884, 8.135, 16.449], [5.729, 6.874, 13.689], [4.512, 8.268, 14.575], [4.483, 9.739, 13.308], [9.922, 8.181, 15.105], [0.552, 8.152, 16.878], [4.49, 5.566, 12.678], [7.683, 6.72, 13.435]]}, "run_times": ["melt and quench of 2 cells with the learned potential PET-MAD, 64 runs (154 atoms): 1,883 to 4,346 s each on 4 vCPUs (AMD EPYC, Intel Xeon).", "r²SCAN relaxation, 128 runs (154 atoms): 101 to 874 s each on 16 vCPUs (AMD EPYC, Intel Xeon).", "HSE06 single point, 4 runs (154 atoms): 328 to 434 s each on 16 vCPUs (AMD EPYC)."]}